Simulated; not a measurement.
{"formula": "Zr3TiAs2P2", "space_group": "P3m1", "property": "orbital make-up of the electronic states", "method": {"name": "r²SCAN, with Löwdin's projections of the states", "program": "our DFT code", "known_error": "In our tests on 61 crystals, our DFT code and VASP agreed within 0.05 eV on a centre and 1 point on a share nine times in ten, but another choice of orbitals often changes a share by 10 to 60% of itself, and typically moves a centre by 0.1 eV, or by 0.3 for an early metal's d and 0.7 for a metal's p."}, "notes": ["Our DFT code projects the states on free atoms' orbitals, made orthogonal by Löwdin's method, and our own script averages over energy, so counts and shares are approximate.", "A shell's centre is the mean energy of the middle 80% of its filled states, over all its element's atoms, and its marks are the means around their 10% and 90% points. Its count includes its share of the bonds, so a formally empty shell has one too.", "Energies are from the Fermi level, and states are counted down to −17 eV. A shell may have gaps between its marks, so its centre is a mean and needn't be a level. Weight in a distant band can pull a mark far out, and the centre too.", "Densities of states are of both spins, and are converged to about 5%, except beside narrow peaks and in dips. Those at the Fermi level are averaged over about 0.1 eV, so beside a steep edge they take in its tail.", "The rest of the states lies in shells that aren't named, such as most elements' outer s, or in no orbital, as between the atoms. Most metals' empty p shells aren't projected on, so their neighbours' counts and shares take in part of that weight."], "structure": {"cell": {"a": 3.711, "c": 12.516}, "sites": [["Zr", "1a", 0, 0, 0], ["Zr", "1a", 0, 0, 0.2829], ["Zr", "1b", "1/3", "2/3", 0.5139], ["Ti", "1b", "1/3", "2/3", 0.784], ["As", "1a", 0, 0, 0.6559], ["As", "1b", "1/3", "2/3", 0.1412], ["P", "1c", "2/3", "1/3", 0.3984], ["P", "1c", "2/3", "1/3", 0.8827]], "relaxed_in": "r²SCAN", "starting_structure": "a calculated one from the Open Quantum Materials Database"}, "values": {"filled_shells": {"Zr 4d": {"electrons_per_atom": 3.1, "centre_eV": -3.08, "lower_mark_eV": null, "upper_mark_eV": -0.6}, "Ti 3d": {"electrons_per_atom": 2.9, "centre_eV": -2.47, "lower_mark_eV": -6.3, "upper_mark_eV": -0.4}, "As 4s": {"electrons_per_atom": 1.6, "centre_eV": -11.25, "lower_mark_eV": -12.0, "upper_mark_eV": -9.9}, "As 4p": {"electrons_per_atom": 3.8, "centre_eV": -3.27, "lower_mark_eV": -5.1, "upper_mark_eV": -1.7}, "P 3p": {"electrons_per_atom": 3.8, "centre_eV": -4.16, "lower_mark_eV": -5.6, "upper_mark_eV": -2.7}}, "states_at_the_fermi_level_per_eV_per_atom": 0.31, "mean_states_per_eV_per_atom_in_ranges_from_the_fermi_level": {"−1.5 to 0 eV": 0.36, "−0.3 to 0 eV": 0.28, "0 to 0.3 eV": 0.3, "0 to 1.5 eV": 0.63}, "shares_at_the_fermi_level_percent": {"Zr 4d": 60, "Ti 3d": 29, "As 4p": 4, "P 3p": 2, "the rest": 5}, "states_at_the_fermi_level_per_eV_per_atom_of_its_element": {"Zr 4d": 0.49, "Ti 3d": 0.71, "As 4s": 0.005, "As 4p": 0.045, "P 3p": 0.03}}, "ground_state": {"method": "r²SCAN", "program": "our DFT code", "energy_above_hull_meV_per_atom": 11, "magnetic_order": "none"}, "notes_on_the_results": {"notes": ["Part of Zr 4d lies far down, among the s bands, which pull its lower mark down to −8.2 eV, so that isn't given as a value.", "Within 1.5 eV of the Fermi level the density of states, per eV and atom and averaged over about 0.1 eV, is highest (1.13) at the upper end of that range. Within 1.5 eV of the Fermi level it is lowest (0.25) at the lower end of that range."]}, "run_times": {"this_property": ["Our DFT code, r²SCAN single point with density of states (8 atoms, 363 k-points, 2,400-point k-mesh for the density of states): 22 s on 16 vCPUs (AMD EPYC)."]}}